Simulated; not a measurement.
{"formula": "Y5PtAu4", "space_group": "P4/mmm", "property": "Mössbauer parameters", "of": {"nucleus": "197Au"}, "method": {"name": "r²SCAN", "program": "dft", "known_error": "Those of linear gold(I) were 11 to 38% too small, and those of square-planar gold(III) up to 1.9 mm/s off, most of all where the measured one is near zero."}, "notes": ["Spin–orbit coupling is left out, which can move the gradients at and beside Pt and Au. In our tests it moved some heavy elements' by next to nothing, and Bi's in Bi₂Se₃ by over half.", "The line was fitted to shifts from −1.47 to +2.45 mm/s, so one outside that range may be further off."], "caution": "Some of these results are doubtful; see the notes after them.", "values": {"sites": {"Au1": {"isomer_shift_mm_per_s": null, "quadrupole_splitting_mm_per_s": -0.13, "Vzz_1e21_V_per_m2": -1.21, "asymmetry": 0, "Vzz_axis": "along c"}, "Au2": {"isomer_shift_mm_per_s": null, "quadrupole_splitting_mm_per_s": 0.07, "Vzz_1e21_V_per_m2": 0.62, "asymmetry": 0, "Vzz_axis": "along c"}}}, "structure": {"cell": {"a": 3.552, "c": 17.957}, "sites": [["Y", "1a", 0, 0, 0], ["Y", "2g", 0, 0, 0.2023], ["Y", "2g", 0, 0, 0.4055], ["Pt", "1d", 0.5, 0.5, 0.5], ["Au", "2h", 0.5, 0.5, 0.1007], ["Au", "2h", 0.5, 0.5, 0.3024]], "relaxed_in": "r²SCAN", "starting_structure": "a calculated one from the Alexandria database"}, "ground_state": {"method": "r²SCAN", "program": "dft", "energy_above_hull_meV_per_atom": 52, "magnetic_order": "none"}, "notes_on_the_results": {"notes": ["The parameters are for atoms at rest. Velocities are for the γ ray of 77.3 keV. The splitting has the sign of eQVzz, for the ground level's tabulated quadrupole moment Q of +547 mb (Stone, IAEA, INDC(NDS)-0833, 2021). A site's number counts its element's sites in the structure's order.", "At Au1 the isomer shift comes out as +6.00 mm/s.", "At Au1, a coarser mesh of k-points changes the quadrupole splitting by 0.01 mm/s.", "At Au2 the isomer shift comes out as +5.99 mm/s.", "At Au2, a coarser mesh of k-points changes the quadrupole splitting by 0.01 mm/s.", "By Löwdin's projections in the DFT code, Au1's d orbitals hold 9.60 electrons, and dxy + dx²−y² − (dxz + dyz)/2 − dz² is 0.00, with z along the axis of Vzz; Au2's d orbitals hold 9.60 electrons, and dxy + dx²−y² − (dxz + dyz)/2 − dz² is 0.00, with z along the axis of Vzz. These counts move charge from anions to cations, so they compare only between sites with like neighbours, and to about 0.03 electron. A positive imbalance makes Vzz more positive, but uneven p orbitals, which aren't counted, often outweigh it.", "The isomer shift is against a source in Pt, from the density at the nucleus by a straight line that is fitted to the measured shifts of 12 sites. It misses those by nearly a fifth of their range, so the shift isn't given as a value."]}, "run_times": {"this_property": ["r²SCAN single point with electric field gradients (10 atoms, 1,734 k-points): 90 s on 4 vCPUs (Intel Xeon).", "r²SCAN single point with electric field gradients on a coarser k-mesh as a check (10 atoms, 900 k-points): 35 s on 4 vCPUs (Intel Xeon).", "r²SCAN single point (10 atoms, 392 k-points): 49 s on 4 vCPUs (Intel Xeon).", "Together these used 12 vCPU-minutes."]}}